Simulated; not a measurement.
{"formula": "Ni3Ir", "space_group": "Pmmn", "property": "magnetic moments under pressure", "method": {"name": "r²SCAN, from cells of slightly less and more volume with the shape and atoms relaxed, at 0 K", "program": "dft", "known_error": "In our tests of r²SCAN on three strongly magnetic metals, the net moment's fall with pressure was within 12% of the measured one in two of them, but three times too small in YFe₂, and in 29 crystals whose d ln m/d ln V was 1 or more, another meta-GGA found no magnetic order in half, and typically differed by a factor of two in the rest."}, "notes": ["The values leave out spin–orbit coupling.", "The remaining notes are on the crystal's structure and ground state.", "The magnetic orders were compared without spin–orbit coupling, which is strong on Ir, and can change which is lowest.", "r²SCAN can give a metal moments that are too large, or that the real one lacks, and can choose the wrong order."], "values": {"log_moment_slope_with_log_volume": 0.91, "hydrostatic_bulk_modulus_GPa": 245}, "structure": {"origin_choice": 2, "cell": {"a": 4.143, "b": 5.095, "c": 4.405}, "sites": [["Ni", "2a", 0.25, 0.25, 0.1669], ["Ni", "4e", 0.25, 0.001, 0.6625], ["Ir", "2b", 0.25, 0.75, 0.1664]], "relaxed_in": "r²SCAN", "starting_structure": "a calculated one from the Alexandria database"}, "ground_state": {"method": "r²SCAN", "program": "dft", "energy_above_hull_meV_per_atom": 36, "magnetic_order": "ferromagnetic"}, "notes_on_the_results": {"notes": ["With 2% less and more volume (steps of 0.02 in ln V), and the shape and atoms relaxed, in the same magnetic order, the pressure changes by +5.15 and −4.67 GPa, which is a bulk modulus of 245 GPa. Each 1% of volume changes a by 0.34%, b by 0.35% and c by 0.31%.", "The integral of the spin density's size, which is 0.99 μB per atom, changes by −1.91% when squeezed and by +1.74% when stretched, so d ln m/d ln V is 0.91. The net moment changes by −0.056 and +0.050 μB per formula unit.", "The remaining notes are on the crystal's structure and ground state.", "Another structure of this formula, one from Alexandria in space group Pnma, lies 21 meV per atom below the crystal."]}, "run_times": {"this_property": ["r²SCAN relaxation in a fixed cell, 6 runs (8 atoms, 896 k-points, spin-polarised): from 19 s (2 steps) to 48 s (3 steps) on 16 vCPUs (Intel Xeon), summing to 3.5 min."]}}